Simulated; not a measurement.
{"formula": "Pm6UO12", "space_group": "R-3", "property": "effective masses", "method": {"name": "r²SCAN without spin–orbit coupling or phonons, as the bare bands' conductivity masses, averaged over each edge's carriers at 300 K", "program": "Our DFT code and BoltzTraP2 26.3.1"}, "notes": ["A carrier's mass is the harmonic mean over directions.", "The distance to the next band is the least at one k-point, among the states within 0.1 eV of the edge.", "A density-of-states mass gives the effective density of states at 300 K, and can lie under the conductivity mass where a band isn't parabolic.", "Real 4f levels, which are left out, can lie within the gap, and then take the place of a band edge.", "Values are capped at 50 mₑ. A heavier mass is only rough, and the interpolation's noise can make it far too light.", "In reality an actinide's 5f bands are much changed by spin–orbit coupling and by correlation, which are left out, so the figures for any edge that is made of them are only a rough guide.", "Coordinates of k are in the reciprocal axes of the conventional cell.", "The remaining notes are on the crystal's structure and ground state.", "Pm is calculated as trivalent, with its 4f electrons held in the core, so their moment and levels are left out. Its PAW file is pslibrary's, regenerated with an added f projector that was set by agreement with VASP.", "Where empty 5f levels set the gap, that in r²SCAN can be far narrower than a hybrid functional's, and we haven't tested it against measurement.", "With spin–orbit coupling a gap in r²SCAN is usually too narrow, so it needn't be nearer the real one than the gap without.", "The ground state's values with spin–orbit coupling are our DFT code's without it, plus the changes that VASP finds in r²SCAN, since our DFT code can't add it with our PAW files that hold 4f electrons in the core."], "caution": "Some of these results are doubtful; see the notes after them.", "values": {"electron_mass_mₑ": "over 50", "electron_masses_by_direction_mₑ": {"in the ab plane": "over 50", "along c": "over 50"}, "electron_density_of_states_mass_mₑ": 21, "effective_density_of_conduction_states_at_300_K_per_cm3": 2.5e+21, "conduction_bottom_at": "zone-boundary point k = (0, 1, 0.5)", "distance_to_the_next_conduction_band_eV": 0.71, "hole_mass_mₑ": 4.0, "hole_masses_by_direction_mₑ": {"in the ab plane": 2.9, "along c": 19}, "hole_density_of_states_mass_mₑ": 14, "effective_density_of_valence_states_at_300_K_per_cm3": 1.4e+21, "valence_top_at": "near k = (0.71, −0.49, 0.02)", "distance_to_the_next_valence_band_eV": 0.0}, "structure": {"cell": {"a": 10.238, "c": 9.697}, "sites": [["Pm", "18f", 0.0416, 0.2537, 0.643], ["U", "3a", 0, 0, 0], ["O", "18f", 0.0341, 0.2231, 0.4004], ["O", "18f", 0.0397, 0.193, 0.8908]], "relaxed_in": "r²SCAN", "starting_structure": "a calculated one from the Alexandria database"}, "ground_state": {"method": "r²SCAN", "program": "our DFT code", "energy_above_hull_meV_per_atom": 0, "magnetic_order_without_4f_moments": "none"}, "notes_on_the_results": {"notes": ["Electrons, whose edge lies at the zone-boundary point k = (0, 1, 0.5): 130 mₑ in the ab plane and 140 along c, with a harmonic mean of 140. Their density-of-states mass, with all bands and valleys, is 21.4 mₑ. At the edge's own wavevector, the next band lies 0.75 eV higher. Among the states within 0.1 eV of the edge, that vertical distance falls to about 0.71 eV.", "The gap of these bands, 2.02 eV, is well under HSE06's with spin–orbit coupling, 3.44, so their edges may be other states than the real ones, or have other shapes.", "The remaining notes are on the crystal's structure and ground state.", "The ground state's band edges weren't searched for again with spin–orbit coupling, so its gap with that may be too wide."], "on_the_method": {"known_error": "We have no test on bands as narrow as its electrons' and holes', whose masses depend strongly on the functional, and whose real carriers often hop as small polarons."}}, "run_times": {"this_property": ["Our DFT code, r²SCAN single point with band energies, 6 runs (19 atoms, 54 k-points): from 9 s (bands at 32 k-points) to 23 s (bands at 320 k-points) on 16 vCPUs, summing to 96 s.", "Our DFT code, r²SCAN single point with band energies (19 atoms, 54 k-points, bands at 1 k-point): 16 s on 4 vCPUs (Intel Xeon).", "BoltzTraP2, band interpolation and Boltzmann transport (19 atoms, 8 bands, 521 irreducible k-points): 16 s on 4 vCPUs (Intel Xeon).", "Together these used 28 vCPU-minutes."]}}